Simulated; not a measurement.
{"formula": "InSn2I5", "space_group": "I4/mcm", "property": "Mössbauer parameters", "of": {"nucleus": "119Sn"}, "method": {"name": "r²SCAN+rVV10", "program": "dft", "known_error": "In our tests its isomer shifts missed 27 measured ones by 0.12 mm/s on average, and its splittings were typically a quarter off, and too large for tin(II)."}, "notes": ["The parameters are for atoms at rest. Velocities are for the γ ray of 23.87 keV. The splitting has the sign of eQVzz, for the excited level's tabulated quadrupole moment Q of −132 mb (Stone, IAEA, INDC(NDS)-0833, 2021).", "The isomer shift is against CaSnO₃ or SnO₂, from the density at the nucleus by a straight line that is fitted to the measured shifts of 27 sites. How well it ranks similar crystals hasn't been tested.", "Spin–orbit coupling is left out, which can move the gradients at and beside In, Sn and I. In our tests it moved some heavy elements' by next to nothing, and Bi's in Bi₂Se₃ by over half.", "The remaining notes are on the crystal's structure and ground state.", "The gap of a halide in r²SCAN+rVV10 is typically 25 to 35% too narrow, by our tests.", "With spin–orbit coupling a gap in r²SCAN+rVV10 is usually too narrow, so it needn't be nearer the real one than the gap without."], "structure": {"cell": {"a": 8.766, "c": 15.226}, "sites": [["In", "4a", 0, 0, 0.25], ["Sn", "8h", 0.1724, 0.6724, 0], ["I", "4c", 0, 0, 0], ["I", "16l", 0.159, 0.659, 0.3584]], "relaxed_in": "r²SCAN+rVV10", "starting_structure": "a calculated one from the Materials Project"}, "values": {"sites": {"Sn": {"isomer_shift_mm_per_s": 3.81, "quadrupole_splitting_mm_per_s": -0.83, "Vzz_1e21_V_per_m2": 9.41, "asymmetry": 0.59, "Vzz_axis": "at right angles to c"}}}, "ground_state": {"method": "r²SCAN+rVV10", "program": "dft", "energy_above_hull_meV_per_atom": 12, "magnetic_order": "none"}, "notes_on_the_results": {"notes": ["By Löwdin's projections, Sn's valence shell holds 1.95 s and 1.69 p electrons, of which the p orbital along the axis of Vzz holds 0.51 electrons, and the two across it 0.59 each on average. These counts move charge from anions to cations, so they compare only between sites with like neighbours, and to about 0.03 electron. In our tests an imbalance of under 0.2 electron followed the gradient poorly. In a few test crystals an s electron was worth about +3.6 mm/s of shift, and a p electron −0.4."]}, "run_times": {"this_property": ["r²SCAN+rVV10 single point with electric field gradients (16 atoms, 75 k-points): 30 s on 4 vCPUs (AMD EPYC).", "r²SCAN+rVV10 single point (16 atoms, 75 k-points): 38 s on 4 vCPUs (AMD EPYC).", "Together these used 4.5 vCPU-minutes."]}}